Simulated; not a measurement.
{"formula": "Na2InO2F", "space_group": "Pmmn", "property": "electric field gradients and quadrupole couplings", "method": {"name": "r²SCAN", "program": "dft", "known_error": "In our tests on 74 crystals, 83 quadrupole couplings of various elements lay typically 10% from the measured ones, and within 25% four times in five, though small ones can be far off."}, "notes": ["The gradients are for atoms at rest. Vzz is the tensor's principal value of largest size. A coupling is the size of eQVzz/h, for the isotope's tabulated quadrupole moment Q (Stone, IAEA, INDC(NDS)-0833, 2021). A site's number counts its element's sites in the structure's order.", "Spin–orbit coupling is left out, which can move the gradients at and beside In. In our tests it moved some heavy elements' by next to nothing, and Bi's in Bi₂Se₃ by over half.", "The remaining notes are on the crystal's structure and ground state.", "The gap in r²SCAN is typically 20 to 30% too narrow, by our tests."], "values": {"sites": {"Na1": {"Vzz_1e21_V_per_m2": 0.2, "asymmetry": 0.39, "isotope": "23Na", "quadrupole_coupling_size_MHz": 0.505, "highest_NQR_line_MHz": 0.259}, "Na2": {"Vzz_1e21_V_per_m2": -1.42, "asymmetry": 0.39, "isotope": "23Na", "quadrupole_coupling_size_MHz": 3.58, "highest_NQR_line_MHz": 1.83}, "In": {"Vzz_1e21_V_per_m2": 12.1, "asymmetry": 0.56, "Vzz_axis": "along b (towards a neighbouring O)", "isotope": "115In", "quadrupole_coupling_size_MHz": 225, "highest_NQR_line_MHz": 36.5}, "O1": {"Vzz_1e21_V_per_m2": 2.19, "asymmetry": 0.76, "isotope": "17O", "quadrupole_coupling_size_MHz": 1.36, "highest_NQR_line_MHz": 0.373}, "O2": {"Vzz_1e21_V_per_m2": -5.87, "asymmetry": 0.72, "isotope": "17O", "quadrupole_coupling_size_MHz": 3.63, "highest_NQR_line_MHz": 1.01}, "F": {"Vzz_1e21_V_per_m2": 0.3, "asymmetry": 0.5}}}, "structure": {"origin_choice": 2, "cell": {"a": 3.217, "b": 4.574, "c": 9.973}, "sites": [["Na", "2a", 0.25, 0.25, 0.085], ["Na", "2a", 0.25, 0.25, 0.7603], ["In", "2a", 0.25, 0.25, 0.4078], ["O", "2b", 0.25, 0.75, 0.4376], ["O", "2b", 0.25, 0.75, 0.731], ["F", "2b", 0.25, 0.75, 0.079]], "relaxed_in": "r²SCAN", "starting_structure": "a calculated one, made by putting other elements into a structure from the Materials Project or the Crystallography Open Database and relaxing it with the learned potential PET-OMat"}, "ground_state": {"method": "r²SCAN", "program": "dft", "energy_above_hull_meV_per_atom": 27, "magnetic_order": "none"}, "notes_on_the_results": {"notes": ["By Löwdin's projections, In's p orbital along the axis of Vzz holds 0.41 electrons, and the two across it 0.42 each on average. These counts move charge from anions to cations, so they compare only between sites with like neighbours, and to about 0.03 electron. In our tests an imbalance of under 0.2 electron followed the gradient poorly."]}, "run_times": {"this_property": ["r²SCAN single point with electric field gradients (12 atoms, 270 k-points): 23 s on 4 vCPUs (Intel Xeon).", "r²SCAN single point (12 atoms, 270 k-points): 18 s on 4 vCPUs (Intel Xeon).", "Together these used 2.7 vCPU-minutes."]}}